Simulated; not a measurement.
{"formula": "C12H12CuN8", "space_group": "P-1", "property": "magnetic ground state among collinear orders", "method": {"name": "r²SCAN+rVV10", "program": "dft", "known_error": "On insulators without a U in our tests, it told rightly whether a magnet has a net moment or is an antiferromagnet in 124 of 135, missed measured ordered moments by 0.4 μB on average, and gave an order to 9 of 22 that really have none. Its competing phases and elements may have used any of our builds. Put on one zero, their energies agreed within 0.13 meV per atom in nine of ten, but about one magnetic run in fifty ended in another state."}, "notes": ["The moments are spins alone, and a site's is that within a sphere whose radius is about 0.4 of its atom's shortest bond.", "A label such as N2 counts that element's sites, in the structure's order.", "r²SCAN makes azides too stable beside N₂. So an azide can seem stable though the real one would release energy by giving off N₂.", "Without a U, the gap in r²SCAN+rVV10 of a compound with moments on an open d shell can be several times too narrow."], "caution": "Some of these results are doubtful; see the notes after them.", "structure": {"cell": {"a": 7.659, "b": 9.039, "c": 10.804, "alpha": 112.94, "beta": 104.31, "gamma": 99.63}, "sites": [["Cu", "2i", 0.212, -0.007, 0.0931], ["C", "2i", 0.0553, 0.3074, 0.9318], ["C", "2i", 0.0577, 0.7922, 0.3558], ["C", "2i", 0.0732, 0.3653, 0.7355], ["C", "2i", 0.1319, 0.4135, 0.8819], ["C", "2i", 0.1297, 0.8909, 0.2982], ["C", "2i", 0.1432, 0.4803, 0.6782], ["C", "2i", 0.2779, 0.0526, 0.3846], ["C", "2i", 0.3482, 0.1327, 0.5336], ["C", "2i", 0.4304, 0.6215, 0.2356], ["C", "2i", 0.4328, 0.6558, 0.4775], ["C", "2i", 0.4887, 0.2594, 0.3751], ["C", "2i", 0.4936, 0.2835, 0.6053], ["N", "2i", 0.0516, 0.8544, 0.8885], ["N", "2i", 0.0748, 0.8401, 0.1558], ["N", "2i", 0.101, 0.8647, 0.7947], ["N", "2i", 0.1411, 0.8702, 0.6998], ["N", "2i", 0.3452, 0.1184, 0.3073], ["N", "2i", 0.349, 0.1745, 0.0641], ["N", "2i", 0.4418, 0.8444, 0.0643], ["N", "2i", 0.4538, 0.1597, -0.002], ["H", "2i", 0.0293, 0.523, 0.6334], ["H", "2i", 0.0945, 0.3396, 0.0445], ["H", "2i", 0.1054, 0.8341, 0.4704], ["H", "2i", 0.1935, 0.4154, 0.5915], ["H", "2i", 0.2335, 0.5351, 0.9565], ["H", "2i", 0.255, 0.5914, 0.7627], ["H", "2i", 0.29, 0.0794, 0.5942], ["H", "2i", 0.2916, 0.6356, 0.1949], ["H", "2i", 0.3174, 0.5405, 0.4267], ["H", "2i", 0.4116, 0.487, 0.2004], ["H", "2i", 0.4626, 0.6958, 0.6933], ["H", "2i", 0.4795, 0.3313, 0.8127]], "relaxed_in": "r²SCAN+rVV10", "starting_structure": "a measured one from the Crystallography Open Database"}, "values": {"magnetic_order": "ferromagnetic", "kind_of_order_is_decided_in_this_method": false, "net_moment_μB_per_formula_unit": 1.0, "magnetisation_T": 0.037, "site_moments_μB": {"Cu": 0.59, "N2": 0.05, "N4": 0.03, "N5": 0.05, "N7": 0.04}, "list_of_orders": [{"order": "spins opposed in none of the Cu–Cu pairs at 3.42 Å, all at 8.19 Å and all at 8.75 Å", "energy_meV_per_magnetic_atom": -0.5}, {"order": "spins opposed in all of the Cu–Cu pairs at 3.42 Å, all at 8.19 Å and all at 8.75 Å", "energy_meV_per_magnetic_atom": -0.4}, {"order": "spins opposed in none of the Cu–Cu pairs at 3.42 Å, none at 8.19 Å and all at 8.75 Å", "energy_meV_per_magnetic_atom": -0.3}, {"order": "spins opposed in all of the Cu–Cu pairs at 3.42 Å, none at 8.19 Å and all at 8.75 Å", "energy_meV_per_magnetic_atom": -0.2}, {"order": "parallel spins", "energy_meV_per_magnetic_atom": 0}]}, "ground_state": {"method": "r²SCAN+rVV10", "program": "dft", "energy_above_hull_meV_per_atom": 274}, "notes_on_the_results": {"notes": ["By their coarse meshes of k-points, the list's energies can be several meV off.", "The lowest orders that were compared lie within 1 meV per magnetic atom of each other, so in this method the crystal would order only below about 10 K, if at all, unless other pairs of spins couple more strongly.", "Its volume ends 7% smaller than in the measured structure from which it began. The calculation leaves out thermal and zero-point expansion.", "The magnetic order is undecided, since the lowest states are too close to rank with confidence. One of them has opposed spins and no net moment, and the values are for another.", "No state is clearly lower than this one, of those found from 17 collinear starts. The list's distances and energies, per Cu, are from rougher runs with fewer k-points, on the structure relaxed from parallel spins. With the full k-points, and relaxed only where that promised a gain, the best other state lies 0.2 meV per Cu lower. That is so slight that parallel spins are shown by convention. In the rougher runs, an opposed order at −0.4 meV per Cu has a gap in r²SCAN+rVV10 that is 0.06 eV wider than parallel spins'. The list leaves out further states, from −0.2 up."]}}